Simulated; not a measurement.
{"formula": "Li2Sr2AsP", "space_group": "P-6m2", "property": "electric field gradients and quadrupole couplings", "method": {"name": "r²SCAN", "program": "dft", "known_error": "In our tests on 74 crystals, 83 quadrupole couplings of various elements lay typically 10% from the measured ones, and within 25% four times in five, though small ones can be far off."}, "notes": ["The gradients are for atoms at rest. Vzz is the tensor's principal value of largest size. A coupling is the size of eQVzz/h, for the isotope's tabulated quadrupole moment Q (Stone, IAEA, INDC(NDS)-0833, 2021). A site's number counts its element's sites in the structure's order.", "The remaining notes are on the crystal's structure and ground state.", "The gap in r²SCAN is typically 20 to 30% too narrow, by our tests."], "structure": {"cell": {"a": 4.43, "c": 8.113}, "sites": [["Li", "1a", 0, 0, 0], ["Li", "1d", "1/3", "2/3", 0.5], ["Sr", "2i", "2/3", "1/3", 0.2465], ["As", "1b", 0, 0, 0.5], ["P", "1c", "1/3", "2/3", 0]], "relaxed_in": "r²SCAN", "starting_structure": "a calculated one from the Open Quantum Materials Database"}, "values": {"sites": {"Li1": {"Vzz_1e21_V_per_m2": 0.34, "asymmetry": 0.0, "isotope": "7Li", "quadrupole_coupling_size_MHz": 0.332, "highest_NQR_line_MHz": 0.166}, "Li2": {"Vzz_1e21_V_per_m2": 0.34, "asymmetry": 0.0, "isotope": "7Li", "quadrupole_coupling_size_MHz": 0.327, "highest_NQR_line_MHz": 0.163}, "Sr": {"Vzz_1e21_V_per_m2": -1.47, "asymmetry": 0.0, "isotope": "87Sr", "quadrupole_coupling_size_MHz": 10.9, "highest_NQR_line_MHz": 1.81}, "As": {"Vzz_1e21_V_per_m2": 4.0, "asymmetry": 0.0, "Vzz_axis": "along c", "isotope": "75As", "quadrupole_coupling_size_MHz": 30.1, "highest_NQR_line_MHz": 15.0}, "P": {"Vzz_1e21_V_per_m2": 0.95, "asymmetry": 0.0}}}, "ground_state": {"method": "r²SCAN", "program": "dft", "energy_above_hull_meV_per_atom": 3, "magnetic_order": "none"}, "notes_on_the_results": {"notes": ["By Löwdin's projections, As's p orbital along the axis of Vzz holds 1.42 electrons, and the two across it 1.47 each on average. These counts move charge from anions to cations, so they compare only between sites with like neighbours, and to about 0.03 electron. In our tests an imbalance of under 0.2 electron followed the gradient poorly."]}, "run_times": {"this_property": ["r²SCAN single point with electric field gradients (6 atoms, 405 k-points): 4 s on 4 vCPUs (AMD EPYC).", "r²SCAN single point (6 atoms, 405 k-points): 4 s on 4 vCPUs (AMD EPYC).", "Together these used 32 vCPU-seconds."]}}